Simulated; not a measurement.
{"formula": "CsMnO4", "space_group": "Pnma", "property": "dielectric response", "method": {"name": "r²SCAN perturbation theory, at 0 K", "program": "dft", "known_error": "In our tests against measurements, in r²SCAN, electronic permittivities under 5, in transition metals' compounds, were typically 10% off (4 crystals), and static ones under 20 were 4% off (85, mostly measured at room temperature)."}, "notes": ["The indices and the reflectance, at normal incidence, hold well below the gap and above the vibrations, and the polarisability is by Clausius and Mossotti's relation. A single permittivity is a mean over directions, and the single index and the reflectance follow from the mean electronic permittivity. The principal indices are listed lowest first, and the birefringence is their spread.", "Tensors have x along a and y in the plane of a and b, and a Born tensor is that of the atom at its site's listed position, with a row for each direction of the field. An element's sites are numbered in the structure's order.", "The listed frequencies are harmonic, at Γ and transverse, with each degenerate set given once. Stability away from Γ wasn't calculated.", "The remaining notes are on the crystal's structure and ground state.", "The gap in r²SCAN is typically 20 to 30% too narrow, by our tests."], "caution": "Some of these results are doubtful; see the notes after them.", "values": {"static_permittivity": 5.71, "electronic_permittivity": 2.74, "ionic_permittivity": 2.97, "refractive_index": 1.66, "principal_refractive_indices": [1.645, 1.66, 1.661], "birefringence": 0.016, "reflectance_below_the_gap": 0.061, "electronic_polarisability_Å3_per_formula_unit": 10.1, "static_permittivity_tensor": [[5.93, 0, 0], [0, 6.42, 0], [0, 0, 4.78]], "electronic_permittivity_tensor": [[2.76, 0, 0], [0, 2.76, 0], [0, 0, 2.71]], "born_charges_e": [{"site": "Cs", "mean": 1.41, "tensor": [[1.49, 0, -0.15], [0, 1.35, 0], [-0.1, 0, 1.4]]}, {"site": "Mn", "mean": 2.32, "tensor": [[2.31, 0, 0.15], [0, 2.38, 0], [0.09, 0, 2.26]]}, {"site": "O1", "mean": -0.87, "tensor": [[-0.77, 0, 0.66], [0, -0.36, 0], [0.72, 0, -1.49]]}, {"site": "O2", "mean": -0.91, "tensor": [[-1.91, 0, 0.35], [0, -0.37, 0], [0.39, 0, -0.45]]}, {"site": "O3", "mean": -0.97, "tensor": [[-0.56, 0.29, -0.22], [0.28, -1.5, 0.7], [-0.18, 0.64, -0.86]]}], "infrared_active_frequencies_cm-1": [51, 52, 60, 61, 74, 78, 87, 107, 117, 118, 123, 373, 378, 380, 419, 420, 426, 432, 434, 936, 936, 965, 975, 979, 995, 1018], "permittivity_that_each_adds": [0.62, 1.0, 0.13, 0.03, 0.06, 0.0, 0.53, 0.15, 0.24, 0.01, 0.0, 0.0, 0.0, 0.0, 0.0, 0.0, 0.0, 0.0, 0.0, 0.0, 0.0, 0.07, 0.04, 0.06, 0.03, 0.0], "other_optical_frequencies_cm-1": [22, 39, 40, 42, 42, 44, 54, 65, 65, 67, 72, 80, 84, 85, 102, 103, 109, 109, 112, 116, 116, 117, 374, 375, 379, 380, 382, 419, 424, 426, 427, 427, 434, 435, 936, 937, 965, 973, 974, 976, 988, 992, 1001], "highest_polar_longitudinal_frequency_cm-1": 1021}, "structure": {"cell": {"a": 10.042, "b": 5.742, "c": 7.973}, "sites": [["Cs", "4c", 0.1954, 0.25, 0.1483], ["Mn", "4c", 0.04, 0.25, 0.7103], ["O", "4c", 0.126, 0.25, 0.5424], ["O", "4c", 0.3846, 0.25, 0.8312], ["O", "8d", 0.0751, 0.0238, 0.8184]], "relaxed_in": "r²SCAN", "starting_structure": "a measured one from the Crystallography Open Database"}, "ground_state": {"method": "r²SCAN", "program": "dft", "energy_above_hull_meV_per_atom": 0, "magnetic_order": "none"}, "notes_on_the_results": {"notes": ["Of the 2.97 that the ions add to the mean permittivity, 1.00 comes from the vibration at 52 cm⁻¹ (kinetic energy 52% O, 32% Cs and 15% Mn), 0.62 from that at 51 cm⁻¹ (44% O, 42% Cs and 13% Mn) and 0.53 from that at 87 cm⁻¹ (49% Cs, 27% O and 23% Mn). The polar vibrations' mean frequency, weighted by what each adds and taken over inverse squares, is 62 cm⁻¹.", "The lowest optical vibration's kinetic energy is 50% O, 28% Cs and 22% Mn, and the highest one's 68% O and 32% Mn.", "The lowest vibration at Γ, at 22 cm⁻¹, is too near zero to tell whether the crystal would distort.", "The structure's symmetry forbids piezoelectricity."]}, "run_times": {"this_property": ["r²SCAN DFPT Γ-point phonons, permittivity and Born charges with their ground state (24 atoms, 36 k-points, further k-points of its own for the field's response): 66 s on 16 vCPUs (AMD EPYC)."]}}